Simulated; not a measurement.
{"formula": "C6H2K2N2O4", "space_group": "Pnma", "property": "band gap under pressure", "method": {"name": "r²SCAN+rVV10, from cells of slightly less and more volume with the shape and atoms relaxed, at 0 K", "program": "dft", "known_error": "In our tests of r²SCAN on nine mostly stiff crystals without moments, the gap's dE/d ln V was on average 1.0 eV from the measured one and its dE/dP 7 meV per GPa, though a soft crystal's error per GPa can be many times that."}, "notes": ["The remaining notes are on the crystal's structure and ground state.", "The gap in r²SCAN+rVV10 is typically 20 to 30% too narrow, by our tests."], "caution": "Some of these results are doubtful; see the notes after them.", "values": {"gap_slope_with_pressure_meV_per_GPa": -12.4, "gap_slope_with_log_volume_eV": 0.35, "least_direct_gap_slope_with_log_volume_eV": 0.35, "hydrostatic_bulk_modulus_GPa": 28.0}, "structure": {"cell": {"a": 6.587, "b": 18.138, "c": 6.279}, "sites": [["K", "8d", 0.0065, 0.0599, 0.2485], ["C", "4c", 0.2188, 0.25, 0.7754], ["C", "4c", 0.3076, 0.25, 0.1869], ["C", "8d", 0.2439, 0.1104, 0.77], ["C", "8d", 0.2531, 0.6845, 0.3855], ["O", "8d", 0.2441, 0.0534, 0.8847], ["O", "8d", 0.2458, 0.1133, 0.5711], ["N", "8d", 0.2103, 0.6844, 0.5939], ["H", "4c", 0.1819, 0.25, 0.6081], ["H", "4c", 0.3439, 0.25, 0.3556]], "relaxed_in": "r²SCAN+rVV10", "starting_structure": "a measured one from the Crystallography Open Database"}, "ground_state": {"method": "r²SCAN+rVV10", "program": "dft", "energy_above_hull_meV_per_atom": 158, "band_gap_eV": 2.61, "magnetic_order": "none"}, "notes_on_the_results": {"notes": ["With 2% less and more volume (steps of 0.02 in ln V), and the shape and atoms relaxed, the pressure changes by +0.59 and −0.53 GPa, which is a bulk modulus of 28.0 GPa. Each 1% of volume changes a by 0.67%, b by 0.10% and c by 0.23%.", "The r²SCAN+rVV10 gap changes by −6 meV when squeezed and by +8 meV when stretched, so dE/d ln V is 0.35 eV and dE/dP is −12.4 meV per GPa.", "The gap stays direct, so the least direct gap has nearly the same slope.", "Its elastic constants didn't settle whether the structure is mechanically stable, and these results are for it with its symmetry kept.", "A slope of under 1 eV in the volume is within the method's error, so even its sign is unsure."]}, "run_times": {"this_property": ["r²SCAN+rVV10 relaxation in a fixed cell, 6 runs (64 atoms, 50 k-points): from 39 s (4 steps) to 2.0 min (7 steps) on 16 vCPUs (Intel Xeon), summing to 7.1 min.", "r²SCAN+rVV10 single point with band energies, 3 runs (64 atoms, 12 k-points): from 19 s (bands at 26 k-points) to 62 s (bands at 25 k-points) on 16 vCPUs (Intel Xeon), summing to 1.8 min.", "Together these used 2.4 vCPU-hours."]}}